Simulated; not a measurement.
{"step": "MoO(OH)* → MoO2* + H*", "face": "tetragonal MoSi₂(112)", "about": "Part of a network of reactions for the thermal atomic layer deposition of MoSi2 on itself. The slab was cut from the crystal at rev-vdW-DF2's lattice (a = 3.215, c = 7.867 Å), and is 8.3 Å thick, with its lowest 57% of atoms held and Si outermost. In rev-vdW-DF2 it had the lowest surface energy of 19 endings of 9 low-index faces that aren't polar, each in its smallest cell, at chemical potentials midway between those of the film's equilibria with its two neighbouring solids. In rev-vdW-DF2's tests of this slab with Cl, CO and an adatom, a finer k-mesh than the energies' moved an energy of adsorption by up to 0.02 eV (1.8%), a wider cell (where the site was the same) by 0.03 eV (2.3%), and more held layers by 0.09 eV (7.4%), where the percentages are of those energies' mean size. Its outer atoms shift off their symmetric places, in patterns that lie within 0.02 eV a cell of one another. The film is taken to be this form of the crystal, though it may grow in another, or be amorphous.", "method": "Plane-wave PAW DFT in our DFT code. rev-vdW-DF2 made the structures and vibrations, from starts that learned potentials proposed, and r²SCAN+rVV10, optB88-vdW and RPBE are single points on those structures. optB88-vdW is close kin to rev-vdW-DF2, so their agreement shows little, and RPBE has no dispersion, so it binds large fragments too weakly. A star marks what is adsorbed. Each fragment is alone in its cell on a clean face, where a film that grows is crowded and rough. Energies are electronic, with no zero-point energy unless they say so. The slab is Mo24Si60, with its lowest 48 atoms held, in a cell of 1.24 nm² by 25 Å, with a dipole correction. Its k-mesh is 2×2 shifted for structures and 3×3 for energies, which are extrapolated from a Gaussian smearing of 0.2 eV. Each energy had a search for lower electronic states. rev-vdW-DF2's also tested for a magnet, and the other methods have spin only where it found one. Wavenumbers are with the slab held still, so by the reduced mass the stretch of a bond to one of its atoms is too low, by up to about half where that atom is much the lighter. Reactants and products are each at their lowest found, and apart, from runs that aren't among those timed here. Atoms count as bonded within 1.22 times the sum of their covalent radii plus 0.1 Å, and hollows of different stacking aren't told apart.", "search": "The learned potential PET-MAD began 18 scans and 40 guesses with the bonds half made, and refined the lowest, which it also tried at 24 other places. Another learned potential climbed from 32 copies of the lowest tops. DFT tried 4 of the lowest paths, and a lower one may exist. Moves between sites and conformers are taken to be faster than the step. One calculator jumped between all these structures, which is the likely cause of any warning on its trajectory's energy.", "known_errors": ["Against 15 barriers of small molecules on Ru, Rh, Ir and NiAl, derived from measurements (three are those of functionals that match molecular beams, one of them RPBE), the mean absolute error was 0.41 eV (46% of the mean size) in rev-vdW-DF2, 0.50 (55%) in r²SCAN+rVV10, 0.35 (39%) in optB88-vdW and 0.16 (18%) in RPBE. On average rev-vdW-DF2 put the 7 from the gas 0.56 eV (77%) too low, the 5 splittings on the surface 0.29 eV (31%) too low and the 3 recombinations 0.28 eV (22%) too high. In rev-vdW-DF2, 29 differences between them of over 0.2 eV (0.87 on average) were 58% off, and 86% had the right sign. So rev-vdW-DF2 missed our pass mark (0.2 eV and 25%, with differences under 50% off and 85% right in sign). RPBE met it. Trends between faces are barely tested. No measured case had a halogen, a precursor or a large ligand, or was on Mo or a silicide.", "In all 26 whole reactions that were checked against tabulated enthalpies (of metal halides, carbonyls and RuO₄), all four methods put the way from the gaseous precursor to the film too far uphill, by a mean 1.6 to 1.9 eV a molecule (47% to 57% of the mean size). Their spread doesn't show this error, and how it's shared among the steps is unknown.", "A random 162 steps were searched again on PET-MAD alone, about three times as hard and from another seed. In rev-vdW-DF2 its top was over 0.1 eV lower (about 14% of a typical barrier) in 24, and that much higher in 11. Only 10 of the lower ones were converged saddles that lead to the products, and those were at most 0.5 eV lower.", "As a test of the program alone, VASP made r²SCAN+rVV10 single points on the same structures for 1099 steps of smaller fragments without spin. Its barriers differed from our DFT code's by a mean 0.004 eV (0.6% of their mean size), and by at most 0.03."], "outcome": "The top is a saddle that was converged on DFT's forces, with a negative curvature along its mode. DFT relaxations from its two sides gave the structures before and after it. Those could stop at 0.05 eV/Å, so either may be a shelf and no true minimum.", "top_above_the_reactants_eV": {"rev-vdW-DF2": 0.89, "r²SCAN+rVV10": 1.13, "optB88-vdW": 0.9, "RPBE": 0.95, "range": "0.24 eV, 25% of their mean size (0.24 eV without RPBE)"}, "reaction_energy_eV": {"rev-vdW-DF2": -0.65, "r²SCAN+rVV10": -0.79, "optB88-vdW": -0.71, "RPBE": -0.63, "range": "0.16 eV, 23% of their mean size (0.14 eV without RPBE)", "signs": "agree"}, "rates": {"about": "By transition-state theory, at kT/h over the highest in free energy of the top and the two sides, with no tunnelling, diffusion or count of equivalent paths. Where two fragments meet, a constant is per site, and is to be multiplied by both coverages. The adsorbate's atoms vibrate harmonically on a rigid slab, with imaginary modes and those under 50 cm⁻¹ raised to that, which understates the entropy of what is loosely bound.", "°C": [200, 300, 400], "forward": {"rev-vdW-DF2_zero_point_change_to_the_top_eV": -0.14, "rev-vdW-DF2_prefactor_over_the_top_at_300_°C_per_s": "1.9e+12", "log10_rate_constant_per_s": {"rev-vdW-DF2": [4.3, 5.7, 6.7], "r²SCAN+rVV10": [1.8, 3.6, 4.9], "optB88-vdW": [4.2, 5.6, 6.6], "RPBE": [3.7, 5.2, 6.3], "range": [2.5, 2.1, 1.8], "range_without_RPBE": [2.5, 2.1, 1.8]}}, "backward": {"rev-vdW-DF2_zero_point_change_to_the_top_eV": -0.07, "rev-vdW-DF2_prefactor_over_the_top_at_300_°C_per_s": "8.8e+12", "log10_rate_constant_per_s": {"rev-vdW-DF2": [-2.8, 0.0, 2.0], "r²SCAN+rVV10": [-6.8, -3.3, -0.9], "optB88-vdW": [-3.4, -0.5, 1.5], "RPBE": [-3.1, -0.3, 1.7], "range": [4.0, 3.3, 2.9], "range_without_RPBE": [4.0, 3.3, 2.9]}}}, "in_rev-vdW-DF2": {"apart": {"MoO(OH)*": "Mo to 2 Mo and 5 Si; O to 1 Si", "MoO2*": "Mo to 2 Mo and 5 Si; O to 1 Si (×2)", "H*": "H to 1 Si"}, "along_the_path": {"before": {"eV_against_the_top_on_the_structures_mesh": -0.85, "parting_O2–H3_Å": 0.97, "bonded": "Mo to 2 Mo and 5 Si; O to 1 Si"}, "top": {"eV_against_the_top_on_the_structures_mesh": 0.0, "parting_O2–H3_Å": 1.35, "bonded": "Mo to 2 Mo and 5 Si; H to 1 Si; O to 1 Si"}, "after": {"eV_against_the_top_on_the_structures_mesh": -0.96, "parting_O2–H3_Å": 3.09, "bonded": "Mo to 2 Mo and 5 Si; H to 1 Si; O to 1 Si"}}, "at_the_top": {"bonds_to_the_slab_Å": {"Mo1–Si(s)": [2.53, 2.56, 2.67, 2.91, 2.96], "Mo1–Mo(s)": [3.21, 3.26], "H3–Si(s)": [1.78], "O4–Si(s)": [1.68]}, "own_bonds_Å": {"Mo1–O2": 1.8, "Mo1–O4": 1.97}, "bader_charge_e": -0.91, "bader_charges_e": {"Mo1": 1.2, "O2": -0.87, "H3": 0.1, "O4": -1.34}, "work_function_eV": {"clean": 4.58, "with_it": 4.93}, "d_band_centre_of_the_bonded_atoms_when_clean_eV": -0.28, "largest_move_of_a_slab_atom_Å": 0.24, "wavenumbers_cm-1": "1450i 113 144 175 198 233 337 489 581 770 797 1066", "structure_Å": "Mo1 0.00 0.00 0.93; O2 0.17 1.43 2.00; H3 0.57 2.66 1.60; O4 0.61 -1.79 1.48; Si(s) -0.13 -0.18 -1.74; Mo(s) 2.31 -0.95 -1.17; Mo(s) -0.89 2.23 -1.20; Si(s) 1.52 1.44 -0.51; Si(s) -1.74 -1.84 -0.50; Si(s) 0.92 -2.69 0.09; Si(s) -2.34 0.55 0.07; Si(s) 0.89 3.76 0.23"}}, "run_times": ["a search for a fragment's poses with the learned potential PET-MAD (88 atoms): 667 s on 16 vCPUs (AMD EPYC).", "a search for a step's saddles with the learned potential PET-MAD (88 atoms): 882 s on 16 vCPUs (AMD EPYC).", "rev-vdW-DF2 search for a saddle and its ends in our DFT code, with the learned potential PET-MAD choosing the steps, 2 runs (88 atoms): 813 to 1,031 s each on 16 vCPUs (AMD EPYC).", "rev-vdW-DF2 relaxation of a slab in our DFT code (84 atoms): 23 s on 16 vCPUs (AMD EPYC).", "rev-vdW-DF2 single point on a slab in our DFT code, with a search for lower electronic states, 3 runs (84 to 88 atoms): 16 to 316 s each on 16 vCPUs (AMD EPYC).", "r²SCAN+rVV10 single point on a slab in our DFT code, with a search for lower electronic states, 2 runs (84 to 88 atoms): 92 to 143 s each on 16 vCPUs (AMD EPYC).", "optB88-vdW single point on a slab in our DFT code, with a search for lower electronic states, 2 runs (84 to 88 atoms): 29 to 52 s each on 16 vCPUs (AMD EPYC).", "RPBE single point on a slab in our DFT code, with a search for lower electronic states, 2 runs (84 to 88 atoms): 41 to 44 s each on 16 vCPUs (AMD EPYC).", "searches for saddles and their ends with a learned potential, and not DFT (88 atoms): 15 s on one shared H100.", "rev-vdW-DF2 force constants of an adsorbate by finite differences in our DFT code (88 atoms): 319 s on 16 vCPUs (AMD EPYC)."]}